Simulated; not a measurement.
{"formula": "TiIrZnAl", "space_group": "F-43m", "property": "Raman spectrum", "method": {"name": "harmonic modes at Γ, from force constants, Born charges and Raman tensors by perturbation theory in r²SCAN, with Placzek's formula for a powder's areas at 532 nm and 300 K, off resonance", "program": "The DFT code, with our own scripts for the modes, their symmetries and their areas", "known_error": "In our tests on 40 insulators, half of 110 measured Raman lines were met within 1.4%, and nine in ten within 7%; the line of largest area was the one that is measured strongest in 8 of 10 crystals (whose spectra we took from memory), and no efficiency was set against a measured one."}, "notes": ["Strongest means of largest area. Widths aren't calculated, and a narrow line may stand taller.", "Stability away from Γ wasn't calculated.", "The values leave out spin–orbit coupling.", "The remaining notes are on the crystal's structure and ground state.", "In an intermetallic compound, boride, carbide or silicide of a transition metal, the gap in r²SCAN can be too wide as well as too narrow."], "caution": "Some of these results are doubtful; see the notes after them.", "structure": {"cell": {"a": 6.117}, "sites": [["Ti", "4a", 0, 0, 0], ["Ir", "4c", 0.25, 0.25, 0.25], ["Zn", "4d", 0.75, 0.75, 0.75], ["Al", "4b", 0.5, 0.5, 0.5]], "relaxed_in": "r²SCAN", "starting_structure": "a calculated one from the Alexandria database"}, "values": {"lines_allowed_by_symmetry": 3, "strongest_line_cm-1": 265, "strongest_line_percent_of_area": 60, "strongest_line_efficiency_1e-9_per_cm_per_sr": 22000, "total_efficiency_1e-9_per_cm_per_sr": 36000, "lines": [{"frequency_cm-1": 123, "symmetry": "T2", "area_percent_of_strongest": 5, "kinetic_energy_and_motion": "Zn 60%, Ir 35%"}, {"frequency_cm-1": 265, "symmetry": "T2", "area_percent_of_strongest": 100, "kinetic_energy_and_motion": "Ti 75%, Zn 17%"}, {"frequency_cm-1": 297, "symmetry": "T2", "area_percent_of_strongest": 60, "kinetic_energy_and_motion": "Al 88%"}], "optical_modes_by_where_symmetry_allows_them": {"Raman and infrared": "3T2"}, "mean_electronic_permittivity": 24.56}, "ground_state": {"method": "r²SCAN", "program": "dft", "energy_above_hull_meV_per_atom": 0, "magnetic_order": "none"}, "notes_on_the_results": {"notes": ["With a least direct gap of only 1.07 eV in r²SCAN, the Raman strengths are rough, and in our test a gap of 1.2 eV gave ZnO the wrong strongest line. They grow fast as a gap narrows, so any error in the gap shows in them, and a laser of 2.33 eV that is near the real gap, or above it, gives other strengths, by resonance.", "Polar modes are given at their transverse frequencies, with only the Raman area that is scattered within about 15 cm⁻¹ of those. Their longitudinal and oblique waves scatter at other frequencies, up to 303 cm⁻¹, and are left out of the lines, the total and the shares."]}, "run_times": {"this_property": ["r²SCAN DFPT Γ-point phonons, permittivity and Born charges with their ground state (4 atoms, 7×7×7 k-mesh, further k-points of its own for the field's response): 21 s on 4 vCPUs (AMD EPYC).", "r²SCAN DFPT Raman tensors and χ⁽²⁾ with their ground state (4 atoms, 6×6×6 k-mesh, 10×10×10 k-mesh for the density and further k-points of its own for the field's response): 19 s on 16 vCPUs (AMD EPYC).", "Together these used 6.5 vCPU-minutes."]}}